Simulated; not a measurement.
{"defect": "interstitial O", "place": "0.2 Å into the Si₀.₂₅Ge₀.₇₅ from interface 1, relaxed Si₀.₂₅Ge₀.₇₅(001) under SiO₂", "stack": "SiO₂ on relaxed Si₀.₂₅Ge₀.₇₅(001)", "series": ["interstitial O in a stack of SiO₂ on relaxed Si₀.₂₅Ge₀.₇₅(001), by its depth at interface 1, relaxed Si₀.₂₅Ge₀.₇₅(001) under SiO₂"], "model": "The clean cell has 212 atoms and is 11.2 × 11.2 Å in the plane. It repeats 18 Å of Si₀.₂₅Ge₀.₇₅ and 12 Å of amorphous SiO₂, with no vacuum. In the plane the Si₀.₂₅Ge₀.₇₅ has r²SCAN's lattice constant (a = 5.611 Å). The alloy is ordered, but its atoms that bond to the film's anions are all Si, and those that bear H are Ge. Its band edges are those of a 16-atom cell of another order, which in r²SCAN lay within 0.06 eV (about 10% of the gap) of the mean of six random 64-atom ones. The film is one small, fully bonded network of about 2.2 g/cm³, which stands in for the glass. The channel's atoms with one, two and three bonds to O number 5, 2 and 1 at interface 1, and 4, 3 and 2 at interface 2. The cell has the bonds of a model of SiO₂ on relaxed Si₀.₅Ge₀.₅(001). That is one of 48 networks that were annealed by switching bonds under a model of springs, with four H atoms on chosen sorts of site. The learned potential PET-MAD relaxed the lowest, and r²SCAN chose among eight for a low energy, a clean gap, a small field in the channel and a usual density. The cell was aged until 47 anneals and pushes with PET-MAD proposed nothing that r²SCAN put 0.01 eV lower. r²SCAN then relaxed its atoms and its period. A real interface has many local structures, and this is only one. The alloy's order has two planes of pure Ge and two of half Ge in turn, which a trend with depth will follow.", "method": "Plane-wave PAW DFT in our DFT code, with waves that fade out about a cutoff of 510 eV and end at 561, the one k-point (¼, ¼, ¼) and 0.01 eV of Gaussian smearing. The meta-GGA r²SCAN and the screened hybrid HSE06 each relaxed all the atoms, at a fixed lattice. The learned potential PET-MAD, which knows no charge, relaxed 78 starts near this site and proposed 17 forms. Rough neutral single points, and then the relaxed states' orbitals, suggested which charges could be stable with the Fermi level between about -1.6 and 2.5 eV on HSE06's scale below. No charge past ±4 was tried, nor past ±2 in a cell that differs from the clean one only by an O atom or an added H. r²SCAN relaxed the likeliest forms, and some that were built by rule, with the charge +1, 0, −1 or −2. In each charge that it held, it also relaxed any new form among the lowest two that another learned potential found from those forms and 32 or more distortions. That search had two rounds, whose starts and forms are counted together, repeats included. The second had more and other distortions, and handed up to twice as many forms to r²SCAN. HSE06 relaxed the lowest of them and further starts, with the charge +1 or 0. Each charge's lowest state was then solved again, in every functional, with a free spin and a search for lower electronic states. A charge counts only if it stays at the defect. Its periodic images are removed by this study's own solution of Komsa and Pasquarello's model, with a Gaussian charge and a fitted dipole between layers of calculated permittivity, lined up at the far atoms. As a check, HSE06 relaxed each state again in a cell of twice the area, without that search. A layer's band edges are calculated apart, in the same functional on a k-mesh, and lined up by the potential at its inner atoms. They are the bulk material's, and lack a thin layer's confinement, though a monolayer's are those of the lone sheet. A crystal's have r²SCAN's shift from spin–orbit coupling, which nothing else has, and a glass's lie in the tails of its bands. No energy has vibrations or temperature.", "known_errors": "Against 10 measured levels of dangling bonds at Si and SiC under SiO₂, HSE06 was 0.58 eV off on average (28% of the gap). That failed our check, as it did no better between like cases than predicting no change. On Si its +1/0 levels were on average 0.31 eV too low (28%), and its 0/−1 levels 0.13 eV too high (12%). On SiC those of a C adatom over a second-layer C, which may not be the measured centre, were 2.01 eV too high (62%). Against 46 measured levels of main-group defects in bulk crystals, placed in the middle of such stacks' channels, HSE06 gave a value for 43, and was 0.13 eV off on average (7% of the gap). That missed our marks, but beat predicting no change between like cases. Against 24 measured levels of transition metals placed likewise, HSE06 was 0.18 eV off on average (13% of the gap). That passed our check. Against 9 measured levels in insulators, which are less surely assigned, HSE06 gave a value for 7, and was 0.54 eV off on average (8% of the insulator's calculated gap), mostly too low. That missed our marks, but beat predicting no change between like cases. Against 36 measured valence offsets at insulators, HSE06 was 0.73 eV off on average (36% of their size), mostly too low. That missed our marks, but beat predicting no change between like cases. HSE06's isotropic hyperfine couplings were a median of 22% from 9 measured ones. That missed our marks, but beat predicting no change between like cases. This stack's HSE06 barrier for electrons from Si₀.₂₅Ge₀.₇₅ into amorphous SiO₂, as a mean over its interfaces, is 0.81 eV (26%) under one laboratory's measurement. A 4×4 k-mesh moved r²SCAN's formation energies of seven defects by up to 0.03 eV (about 1%) in a stack on Si that is 12 Å wide, and a Si vacancy's by 0.18 eV (about 5%) in one of 11 Å. The search for forms had one round unless the method says two, and it can miss a lower one, above all in a glass. After one round, a harder search put some charge over 0.1 eV lower in r²SCAN in 18 of 70 random defects, by 0.55 eV on average (19% of those formation energies) and up to 1.3. After two, a third round did so in 8 of 50 others, by 0.47 eV on average (23% of those formation energies) and up to 1.0. A state with fewer than two unpaired electrons had our DFT code's light search for lower electronic states, and its standard one lowered none of 180 such states. In 139 defects, VASP's r²SCAN levels on the same structures differed by 0.02 eV on average (0.8% of the first layer's HSE06 gap).", "notes": ["None of the other charges that were tried gave HSE06 a deep level in that range. This cell can't show a shallow level."], "conventions": "Edges, levels and orbitals count from each functional's own valence edge of Si₀.₂₅Ge₀.₇₅, where that layer comes nearest to the defect. A formation energy has the Fermi level there, and exchanges atoms with O₂ molecules. Atoms keep their numbers in the clean stack. The near atoms' places count from the defect's centre, with z across the layers. Each is at its periodic image nearest that, so a bond may cross the cell's edge. An IAO charge is an atom's charge in our DFT code's intrinsic atomic orbitals.", "band_edges_eV": {"HSE06": {"Si₀.₂₅Ge₀.₇₅": {"valence": 0.0, "conduction": 0.83}, "amorphous SiO₂": {"valence": -4.35, "conduction": 3.12}}, "HISS": {"Si₀.₂₅Ge₀.₇₅": {"valence": 0.0, "conduction": 1.11}, "amorphous SiO₂": {"valence": -4.92, "conduction": 3.62}}, "TASK": {"Si₀.₂₅Ge₀.₇₅": {"valence": 0.0, "conduction": 0.82}, "amorphous SiO₂": {"valence": -4.1, "conduction": 4.4}}, "r²SCAN": {"Si₀.₂₅Ge₀.₇₅": {"valence": 0.0, "conduction": 0.48}, "amorphous SiO₂": {"valence": -3.72, "conduction": 2.64}}, "G₀W₀ from HSE06, in the bulk crystal, on HSE06's scale, with no like correction to the defect's levels": {"known_error": "G₀W₀'s edges aren't shown to be better than the hybrids'. It has no vertex terms or vibrations, its gap of Si is 1.41 eV, or 26% over the 1.12 measured at room temperature, and a start from r²SCAN made seven crystals' gaps 6 to 15% narrower.", "Si₀.₂₅Ge₀.₇₅": {"valence": -0.53, "conduction": 0.48}}}, "lowest held charges as the Fermi level rises through the gap of Si₀.₂₅Ge₀.₇₅": {"HSE06": ["0"], "HISS": ["0"], "TASK": ["0"], "r²SCAN": ["0"]}, "charge_states": [{"charge": "0", "formation_energy_eV": {"HSE06": -4.35, "HISS": -4.67, "r²SCAN": -4.55}, "in_HSE06": {"net_spin_moment_mu_B": 0, "atoms": [{"atom": "O213", "bonds_angstrom": {"Si128": 1.619, "Si98": 1.63}, "bond_angles_degrees": [142.3], "iao_charge": -0.92}, {"atom": "Si98", "bonds_angstrom": {"O213": 1.63, "O189": 1.65, "Si90": 2.395, "Ge95": 2.396}, "bond_angles_degrees": [97.1, 107.0, 107.5, 111.9, 114.1, 118.5], "iao_charge": 1.05, "iao_charge_in_the_clean_stack": 0.51}, {"atom": "Si128", "bonds_angstrom": {"O179": 1.611, "O213": 1.619, "O183": 1.624, "Si101": 2.31}, "bond_angles_degrees": [105.3, 106.4, 107.3, 109.2, 112.7, 115.5], "iao_charge": 1.41, "iao_charge_in_the_clean_stack": 0.97}], "new_bonds_angstrom": {"Si98–O213": 1.63, "Si128–O213": 1.62}, "broken_bonds_angstrom": {"Si98–Si128": 3.07}, "largest_move_of_a_host_atom_angstrom": {"within 5 Å": 0.58, "beyond": 0.21}, "included_correction_for_periodic_images_eV": 0.0, "near_atoms_angstrom": {"O213": [0.0, 0.0, 0.0], "Si128": [0.43, -1.4, 0.69], "Si98": [-1.18, 0.7, -0.88], "O179": [0.99, -1.03, 2.15], "O183": [-0.92, -2.3, 0.84], "O189": [-2.21, 1.42, 0.19], "Ge95": [0.21, 2.23, -2.09], "Si101": [1.97, -2.34, -0.75], "O193": [0.26, 1.42, 2.91], "Si119": [1.44, 0.31, 2.93], "Si90": [-2.45, -0.92, -2.11], "O155": [-2.87, -0.69, 1.63], "O143": [2.41, 2.45, 0.19], "Si133": [-2.96, 0.89, 1.54], "Si117": [-2.36, -2.2, 1.56], "O150": [2.79, 0.9, 2.26], "Si94": [3.06, -0.79, -2.14]}}, "change of HSE06's formation energy in a cell of twice the area, eV": 0.01, "higher_forms_without_the_electronic_search": {"r²SCAN": [{"eV_higher": 0.43, "net_spin_moment_mu_B": 0, "new_bonds_angstrom": {"Si101–O213": 1.62, "Si128–O213": 1.6}, "broken_bonds_angstrom": {"Si101–Si128": 3.04}}, {"eV_higher": 0.92, "net_spin_moment_mu_B": 0, "new_bonds_angstrom": {"Si98–O213": 1.64, "Si101–O183": 1.63, "Si117–Si128": 2.34, "Si128–O213": 1.63}, "broken_bonds_angstrom": {"Si98–Si128": 3.03, "Si101–Si128": 3.03, "Si117–O183": 3.48}}]}}], "to_add_to_HSE06's_formation_energies_eV": {"with O from amorphous SiO₂ that is in equilibrium with the element Si": 4.29}, "charges_tried_and_not_held": {"HSE06": {"+1": "a hole lay in the stack's own filled states, wholly or in part"}, "r²SCAN": {"+1": "a hole lay in the stack's own filled states, wholly or in part", "−1": "an electron lay in the stack's own empty states, wholly or in part", "−2": "an electron lay in the stack's own empty states, wholly or in part"}}, "agreement_of_the_functionals": {"formation_energies_of_one_sign": "1 of 1"}, "run_times": ["r²SCAN relaxation in our DFT code (212 atoms): 55 s on 16 vCPUs (AMD EPYC).", "search of the defect's forms with the learned potential PET-MAD, 2 runs (213 atoms): 317 to 386 s each on 16 vCPUs (AMD EPYC).", "r²SCAN single point with a search for lower states in our DFT code (212 atoms): 140 s on 16 vCPUs (AMD EPYC).", "r²SCAN rough single points on the proposed forms in our DFT code, 5 runs (213 atoms): 42 to 173 s each on 16 vCPUs (AMD EPYC 9755, Intel Xeon 6975P-C).", "r²SCAN relaxation in our DFT code, 11 runs (212 to 213 atoms): 13 to 20 s each on one H100.", "relaxations with a learned potential, and not DFT, 2 runs (213 atoms): 7 to 9 s each on one shared H100.", "r²SCAN single point with a search for lower states in our DFT code (213 atoms): 17 s on one H100.", "HSE06 relaxation in our DFT code (212 atoms): 328 s on 16 vCPUs (AMD EPYC).", "HSE06 single point with a search for lower states in our DFT code (212 atoms): 38 s on one H200.", "HSE06 relaxation in our DFT code, 3 runs (213 to 425 atoms): 18 to 48 s each on one H100.", "HSE06 single point with a search for lower states in our DFT code (213 atoms): 40 s on one H100.", "HISS single point with a search for lower states in our DFT code, 2 runs (212 to 213 atoms): 59 to 64 s each on one H100.", "TASK single point with a search for lower states in our DFT code (213 atoms): 19 s on one H100.", "TASK single point with a search for lower states in our DFT code (212 atoms): 139 s on 16 vCPUs (AMD EPYC).", "HSE06 relaxation in our DFT code (424 atoms): 44 s on one H200."]}